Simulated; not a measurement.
{"formula": "RhAu2Zn5", "space_group": "I4/mmm", "property": "relaxed structure and formation energy", "method": {"name": "r²SCAN", "program": "dft", "known_error": "On alloys and other crystals with few anions or none in our tests, it missed measured formation enthalpies by 0.05 eV per atom and volumes by 1.5% on average. Its competing phases and elements may have used any of our builds. Put on one zero, their energies agreed within 0.13 meV per atom in nine of ten, but about one magnetic run in fifty ended in another state."}, "notes": ["A learned potential took the relaxation's first steps, and DFT finished it. No distortion of lower symmetry was looked for, except any that an order of spins or orbitals brings, so the crystal may be unstable against one.", "The values with spin–orbit coupling rest on a further run, with no atom moved. All the others leave it out.", "The hull is built from a list of measured and predicted phases of these elements, in the same method. Most of those were relaxed by a learned potential and then loosely by DFT, which in a few left the potential's cell as it was.", "In our tests the cohesive energies of 22 transition metals missed by 0.4 eV per atom on average, and a compound carries its elements' errors in proportion.", "The states at the Fermi level are averaged over about 0.1 eV.", "A label such as Zn1 counts that element's sites, in the structure's order.", "The formation energy is relative to fcc Rh, fcc Au and hcp Zn.", "Our list of phases has no other structure of this formula, so none was compared."], "structure": {"cell": {"a": 4.012, "c": 14.533}, "sites": [["Rh", "2a", 0, 0, 0], ["Au", "4e", 0, 0, 0.2399], ["Zn", "2b", 0, 0, 0.5], ["Zn", "8g", 0, 0.5, 0.1182]], "relaxed_in": "r²SCAN", "before_relaxation": {"source": "a calculated one from the Alexandria database", "space_group": "I4/mmm", "cell": {"a": 4.034, "c": 14.927}, "sites": [["Rh", "2a", 0, 0, 0], ["Au", "4e", 0, 0, 0.2396], ["Zn", "2b", 0, 0, 0.5], ["Zn", "8g", 0, 0.5, 0.118]]}}, "values": {"formation_energy_eV_per_atom": -0.275, "energy_above_hull_meV_per_atom": 34, "cohesive_energy_eV_per_atom": 2.73, "band_gap_eV": 0.0, "states_at_fermi_level_per_eV_per_atom": 0.25, "unenhanced_sommerfeld_coefficient_mJ_per_K2_per_mol_of_atoms": 0.58, "density_g_per_cm3": 11.7, "volume_Å3_per_atom": 14.62, "magnetic_order": "none", "formation_energy_with_spin_orbit_eV_per_atom": -0.281, "band_gap_with_spin_orbit_eV": 0.0, "states_at_fermi_level_with_spin_orbit_per_eV_per_atom": 0.25, "dimensions_of_bonding": 3, "is_polar": false, "nearest_neighbours_Å": {"Rh–Zn": 2.64, "Zn–Zn": 2.64, "Au–Zn": 2.67}, "neighbours": {"Rh": "12 Zn (8 at 2.64 and 4 at 2.84 Å) [cuboctahedron]", "Au": "8 Zn (4 at 2.67 and 4 at 2.88 Å) and 4 Au at 2.85 Å [cuboctahedron]", "Zn1": "8 Zn at 2.64 Å and 4 Rh at 2.84 Å [cuboctahedron]", "Zn2": "2 Rh at 2.64 Å, 6 Zn (2 at 2.64 and 4 at 2.84 Å) and 4 Au (2 at 2.67 and 2 at 2.88 Å) [cuboctahedron]"}, "shortest_distances_of_other_pairs_Å": {"Rh–Au": 3.49}, "lowest_mixture_of_other_formulas": [{"formula": "RhZn3", "space_group": "I4/mmm", "share_of_atoms": 0.5, "formation_energy_eV_per_atom": -0.386, "structure_is_from": "Alexandria"}, {"formula": "AuZn", "space_group": "P2_13", "share_of_atoms": 0.5, "formation_energy_eV_per_atom": -0.232, "structure_is_by_analogy": true}], "energy_above_that_mixture_meV_per_atom": 34}, "notes_on_the_results": {"notes": ["The AuZn in the mixture lies 10 meV per atom below a measured form, which is in space group Pm-3m (COD 1510322).", "No lower state came from starting with parallel or opposed spins."]}, "run_times": {"relaxation_and_ground_state": ["The learned potential PET-MAD, first guess at the structure, which DFT may not use (8 atoms): 15 s on 4 vCPUs (AMD EPYC).", "r²SCAN single point, 7 runs: from 7 s (8 atoms, 288 k-points, light settings) to 22 s (16 atoms, 144 k-points, spin-polarised, light settings) on 4 vCPUs (AMD EPYC), summing to 85 s.", "r²SCAN single point, 2 runs (16 atoms, 144 k-points, spin-polarised, light settings): 12 to 17 s each on 16 vCPUs (AMD EPYC).", "r²SCAN relaxation (8 atoms, 400 k-points, 7 steps): 17 s on 4 vCPUs (AMD EPYC).", "r²SCAN relaxation (8 atoms, 800 k-points, 5 steps): 10 s on 16 vCPUs (AMD EPYC).", "r²SCAN single point with band energies (8 atoms, 400 k-points, bands at 172 k-points): 30 s on 4 vCPUs (Intel Xeon).", "r²SCAN single point with density of states (8 atoms, 147 k-points, 1,176-point k-mesh for the density of states): 11 s on 4 vCPUs (AMD EPYC).", "r²SCAN+SOC single point with density of states (8 atoms, 147 k-points, 1,176-point k-mesh for the density of states): 16 s on 16 vCPUs (AMD EPYC).", "Together these used 25 vCPU-minutes."]}}